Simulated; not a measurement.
{"material": "amorphous Hf₅₀Al₂₄La₁₇Sr₉ oxynitride with 20% N", "family": "amorphous high-κ oxides", "design": {"base": "Hf", "second": "Al", "second_percent": 24, "third": "La", "third_percent": 17, "fourth": "Sr", "fourth_percent": 9, "nitrogen": 20}, "nominal_atomic_percent": {"Al": 9.41, "Hf": 19.61, "La": 6.67, "N": 12.16, "O": 48.63, "Sr": 3.53}, "method": "The learned potential PET-MAD-S 1.6 cooled 6 melts of about 99 atoms (starting temperature 4000 to 4500 K) at 89 to 99 K/ps, with its pressure corrected to DFT's, to 45% of their starting temperature, and then to 300 K in a few ps. r²SCAN+rVV10 then relaxed each glass's atoms and volume at 0 K. Springs kept the hot anions from pairing. So fast a quench leaves more disorder than a real glass has, and the composition may really crystallise or unmix. VASP then calculated the cells in r²SCAN+rVV10 at one k-point, without spin. A cell counts as relaxed if no force is over 0.15 eV/Å. A learned potential proposes how the ions follow a strain or a field, and directions in which it slides are pinned. That can leave one cell's modulus a fifth too high. The moduli are Voigt's averages, an upper bound. Neighbours are counted within 1.32 times the cation's usual distance to its three nearest anions, and their means are over the cations. The mean bond length averages each kind of bond's median. The formation energy is from the elements' crystals and molecules, whose runs had their own cutoff and k-meshes, with no correction. The electrons' responses are plain r²SCAN's. The spectrum is of independent electrons on a finer mesh, with the empty bands raised by HSE06's shift. Tauc's line is fitted where α is 30,000 to 200,000 per cm, and no gap is given where it ends well below the cells' lowest transitions. The index is at 633 nm, from ε∞ in a finite field, with that spectrum's dispersion.", "check_against_measurements": {"summary": "Against measurements on dense films and bulk glasses of oxides and oxynitrides, this method's mean error, and its root-mean-square error in a change, were: density 1% low and 5% (45 cases); Young's modulus 18% low and 21% (29 cases); index 1% high and 3% (34 cases); dielectric constant κ 3% low and 37% (76 cases); Tauc gap 13% low and 23% (31 cases, and 1 with no value). Over amorphous materials of all sorts, they were 1% high and 2% for 50 bond lengths, and 1% high and 13% for 53 coordination numbers. No formation energy or thermal conductivity was compared.", "properties": {"density": {"bar": "met", "least_change_taken_as_resolved": "12%"}, "Young's modulus": {"bar": "missed, with an error in a change of 21% (23% among films), against a bar of 11% and 64% for predicting no change", "least_change_taken_as_resolved": "26%"}, "refractive index": {"bar": "missed, with an error in a change of 4.1% among films, against a bar of 3.5% and 19% for predicting no change", "least_change_taken_as_resolved": "7%"}, "dielectric constant κ": {"bar": "missed, with an error in a change of 37% (45% among films), against a bar of 15% and 90% for predicting no change", "least_change_taken_as_resolved": "57%"}, "Tauc gap": {"bar": "missed, with an error in a change of 23%, against a bar of 9% and 39% for predicting no change", "least_change_taken_as_resolved": "26%"}, "mean bond length": {"bar": "missed, with an error in a change of 2.7% among films, against a bar of 2% and 22% for predicting no change", "least_change_taken_as_resolved": "4%"}, "mean coordination number": {"bar": "missed, with an error in a change of 13% (15% among films), against a bar of 10% and 69% for predicting no change", "least_change_taken_as_resolved": "17%"}}}, "density_g_per_cm3": {"mean": 7.231, "standard_error": 0.08, "cells": 6}, "youngs_modulus_gpa": {"mean": 122.396, "standard_error": 5.318, "cells": 6}, "refractive_index": {"mean": 2.091, "standard_error": 0.012, "cells": 4}, "static_dielectric_constant": {"mean": 18.355, "standard_error": 0.89, "cells": 4}, "tauc_gap_ev": {"mean": 3.913, "standard_error": 0.079, "cells": 4}, "mean_coordination": {"mean": 5.824, "standard_error": 0.06, "cells": 6}, "mean_bond_length_angstrom": {"mean": 2.2, "standard_error": 0.009, "cells": 6}, "formation_energy_ev_per_atom": {"mean": -3.154, "standard_error": 0.012, "cells": 6}, "reuss_lower_bound_on_youngs_modulus_gpa": 115.328, "neighbours": {"Al": {"N": {"number": 0.929, "median_distance_angstrom": 1.854}, "O": {"number": 3.339, "median_distance_angstrom": 1.783}}, "Hf": {"N": {"number": 1.707, "median_distance_angstrom": 2.145}, "O": {"number": 4.19, "median_distance_angstrom": 2.106}}, "La": {"N": {"number": 0.925, "median_distance_angstrom": 2.604}, "O": {"number": 6.2, "median_distance_angstrom": 2.5}}, "N": {"Al": {"number": 0.722, "median_distance_angstrom": 1.854}, "Hf": {"number": 2.75, "median_distance_angstrom": 2.145}, "La": {"number": 0.514, "median_distance_angstrom": 2.604}, "Sr": {"number": 0.208, "median_distance_angstrom": 2.881}}, "O": {"Al": {"number": 0.647, "median_distance_angstrom": 1.783}, "Hf": {"number": 1.682, "median_distance_angstrom": 2.106}, "La": {"number": 0.858, "median_distance_angstrom": 2.5}, "Sr": {"number": 0.464, "median_distance_angstrom": 2.597}}, "Sr": {"N": {"number": 0.714, "median_distance_angstrom": 2.881}, "O": {"number": 6.381, "median_distance_angstrom": 2.597}}}, "spectrum": {"note": "Near and below the gap it includes the defect states that so fast a quench leaves.", "photon_energy_ev": [2.9, 3.4, 3.9, 4.4, 4.9, 5.4, 5.9, 6.4, 6.9], "epsilon_2": [0.0, 0.0, 0.035, 0.277, 0.788, 1.613, 2.419, 3.119, 3.813]}, "notes_on_the_results": {"remarks": ["HSE06's highest filled and lowest empty levels at Γ, which may be a defect's, lie 3.98, 4.02, 3.64, 3.82 eV apart in the cells. It puts the six levels on each side of the gap 0.90 eV further apart, on average, than r²SCAN does.", "Tauc's line is fitted to the cells' mean r²SCAN spectrum of independent electrons, raised by that much, where α is 30,000 to 200,000 cm⁻¹. α first reaches 10,000 cm⁻¹ at 4.15 eV and 100,000 cm⁻¹ at 5.05 eV.", "The cells' own indices are 2.113, 2.096, 2.057, 2.098, and those cells' mean density is 7.198 g/cm³."]}, "run_times": ["melt and quench on the learned potential PET-MAD-S 1.6 (with VASP's single points, to correct its pressure), 6 runs (97 to 100 atoms): 7,253 to 10,261 s each on 4 vCPUs (AMD EPYC).", "r²SCAN+rVV10 relaxation in VASP, 6 runs (97 to 100 atoms): 566 to 2,957 s each on 16 vCPUs (AMD EPYC, Intel Xeon).", "r²SCAN response to a field in VASP, 4 runs (99 to 100 atoms): 1,991 to 3,968 s each on 16 vCPUs (AMD EPYC, Intel Xeon).", "r²SCAN+rVV10 force constants in VASP, 4 runs (99 to 100 atoms): 1,004 to 2,205 s each on 16 vCPUs (AMD EPYC).", "r²SCAN+rVV10 elastic constants in VASP, 6 runs (97 to 100 atoms): 1,535 to 2,533 s each on 16 vCPUs (AMD EPYC, Intel Xeon).", "HSE06 levels in VASP, 4 runs (99 to 100 atoms): 190 to 528 s each on 16 vCPUs (AMD EPYC, Intel Xeon).", "r²SCAN optical spectrum in VASP, 4 runs (99 to 100 atoms): 684 to 1,411 s each on 16 vCPUs (AMD EPYC, Intel Xeon)."]}